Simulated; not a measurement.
{"fragment": "CH3CH(CH3)CH3", "formula": "C4H10", "face": "TiN(100)", "about": "Part of a network of reactions for the thermal atomic layer deposition of TiN on itself. The slab was cut from the crystal at rev-vdW-DF2's lattice (a = 4.230 Å), and is 6.4 Å thick, with its lowest 50% of atoms held and N and Ti outermost. In rev-vdW-DF2 it had the lowest surface energy of 6 endings with the film's own formula, of 6 low-index faces that aren't polar, each in its smallest cell. In rev-vdW-DF2's tests of this slab with Cl, CO and an adatom, a finer k-mesh than the energies' moved an energy of adsorption by up to 0.03 eV (1.4%), a wider cell (where the site was the same) by 0.010 eV (0.5%), and more held layers by 0.12 eV (6.2%), where the percentages are of those energies' mean size. Its low work function can bring the program's warning of density in the vacuum, but 7.5 Å more vacuum moved the energies of NH₃, NH₂ and Br by under 0.001 eV (0.1% of their binding). Vibrations are taken on a rigid slab, so by the reduced mass the stretch of a bond to one of its N, other than H's, can be a quarter or more too low.", "method": "Plane-wave PAW DFT. rev-vdW-DF2 made the structures and vibrations, from starts that learned potentials proposed, and r²SCAN+rVV10, optB88-vdW and RPBE are single points on those structures. optB88-vdW is close kin to rev-vdW-DF2, so their agreement shows little, and RPBE has no dispersion, so it binds large fragments too weakly. A star marks what is adsorbed. Each fragment is alone in its cell on a clean face, where a film that grows is crowded and rough. Energies are electronic, with no zero-point energy unless they say so. The slab is Ti48N48, with its lowest 48 atoms held, in a cell of 1.07 nm² by 25 Å, with a dipole correction. Its k-mesh is 2×2 shifted for structures and 3×3 for energies, which are extrapolated from a Gaussian smearing of 0.2 eV. Each energy had a search for lower electronic states. rev-vdW-DF2's also tested for a magnet, and the other methods have spin only where it found one. Free molecules and solids were relaxed in rev-vdW-DF2 too, in cells and meshes of their own, and each method has one cutoff for them and the slab. Atoms count as bonded within 1.22 times the sum of their covalent radii plus 0.1 Å, and hollows of different stacking aren't told apart. Wavenumbers are with the slab held still, so by the reduced mass the stretch of a bond to one of its atoms is too low, by up to about half where that atom is much the lighter.", "search": "The learned potential PET-MAD relaxed 112 starts, which were made by docking it at random sites. It then tried 64 changes to the lowest. Another learned potential relaxed 144 more starts. DFT relaxed 5 of the proposed structures.", "known_errors": ["Against 9 binding energies of H, O and small molecules on Ru, Rh and Ir, derived from measurements, the mean absolute error was 0.33 eV (29% of the mean size) in rev-vdW-DF2, 0.49 (43%) in r²SCAN+rVV10, 0.33 (29%) in optB88-vdW and 0.29 (25%) in RPBE. In rev-vdW-DF2, all of them were too strong. RPBE's error is mostly that of NH₃ and two alkanes, which it binds too weakly or not at all. In rev-vdW-DF2, 7 differences between them of over 0.2 eV (0.61 on average) were 25% off, and 100% had the right sign. So rev-vdW-DF2 missed our pass mark (0.2 eV and 25%, with differences under 50% off and 85% right in sign). Trends between faces are barely tested. No measured case had a halogen, a precursor or a large ligand, or was on Mo or a compound.", "A random 75 early fragments were searched again, about three times as hard and from another seed. In rev-vdW-DF2 that found a state over 0.1 eV lower (3% of a mean formation energy) in 6 of them, by at most 0.8 eV. The larger ones among them had had about 50 to 65 starts on PET-MAD, where later ones have 112."], "adsorption_energy_eV": {"reaction": "CH3CH(CH3)CH3(g) → CH3CH(CH3)CH3*", "rev-vdW-DF2": -0.41, "r²SCAN+rVV10": -0.49, "optB88-vdW": -0.53, "RPBE": 0.23, "range": "0.76 eV, 183% of their mean size (0.12 eV without RPBE)", "signs": "differ, but only by RPBE's"}, "formation_energy_eV": {"reaction": "4 CH4(g) → CH3CH(CH3)CH3* + 3 H2(g)", "rev-vdW-DF2": 1.49, "r²SCAN+rVV10": 1.66, "optB88-vdW": 1.38, "RPBE": 2.6, "range": "1.22 eV, 68% of their mean size (0.28 eV without RPBE)", "signs": "agree"}, "desorption": {"about": "Whole, by detailed balance with an ideal gas, assuming that every collision sticks with no barrier, on 15 sites a nm². It may react sooner. The adsorbate's atoms vibrate harmonically on a rigid slab, with imaginary modes and those under 50 cm⁻¹ raised to that, which understates the entropy of what is loosely bound.", "°C": [200, 300, 400], "rev-vdW-DF2_zero_point_change_on_adsorbing_eV": 0.0, "free_energy_of_adsorption_at_10_Pa_eV": {"rev-vdW-DF2": [0.69, 0.9, 1.12], "r²SCAN+rVV10": [0.6, 0.82, 1.03], "optB88-vdW": [0.57, 0.78, 1.0]}, "log10_rate_constant_per_s": {"rev-vdW-DF2": [11.3, 11.9, 12.3], "r²SCAN+rVV10": [10.4, 11.2, 11.7], "optB88-vdW": [10.1, 10.9, 11.4], "range": [1.2, 1.0, 0.9]}, "unbound_at_this_structure_or_too_weakly_bound_for_a_rate_in": ["RPBE"]}, "in_rev-vdW-DF2": {"bonded": "no bond to the slab", "bonds_to_the_slab_Å": "none, and the nearest contact is 2.28 Å", "own_bonds_Å": {"C1–C5": 1.53, "C5–C7": 1.53, "C5–C11": 1.53}, "bader_charge_e": -0.04, "bader_charges_e": {"C1": 0.03, "C5": 0.1, "C7": 0.02, "C11": 0.02}, "work_function_eV": {"clean": 3.17, "with_it": 2.98}, "largest_move_of_a_slab_atom_Å": 0.01, "wavenumbers_cm-1": "25 35 48 65 71 80 221 261 263 357 365 432 785 877 882 928 948 955 1140 1147 1170 1261 1263 1339 1345 1372 1421 1434 1434 1444 1451 1462 2819 2912 2916 2930 2972 2976 2993 2995 2998 3001", "structure_Å": "C1 0.00 0.00 4.08; H2 -1.00 0.44 3.91; H3 0.75 0.79 3.91; H4 0.06 -0.30 5.14; C5 0.24 -1.20 3.17; H6 0.16 -0.81 2.13; C7 1.64 -1.78 3.34; H8 1.79 -2.14 4.37; H9 2.41 -1.02 3.12; H10 1.80 -2.64 2.66; C11 -0.84 -2.27 3.34; H12 -0.66 -3.12 2.67; H13 -1.84 -1.87 3.14; H14 -0.83 -2.66 4.37"}, "run_times": ["a search for a fragment's poses with the learned potential PET-MAD (110 atoms): 827 s on 16 vCPUs (Intel Xeon).", "relaxations with a learned potential, and not DFT (110 atoms): 29 s on one shared H100.", "rev-vdW-DF2 relaxation of a slab, 6 runs (96 to 110 atoms): 72 to 791 s each on 16 vCPUs (AMD EPYC, Intel Xeon).", "rev-vdW-DF2 single point on a slab, with a search for lower electronic states, 3 runs (96 to 110 atoms): 53 to 468 s each on 16 vCPUs (AMD EPYC, Intel Xeon).", "r²SCAN+rVV10 single point on a slab, with a search for lower electronic states, 2 runs (96 to 110 atoms): 141 to 196 s each on 16 vCPUs (AMD EPYC).", "optB88-vdW single point on a slab, with a search for lower electronic states, 2 runs (96 to 110 atoms): 53 to 133 s each on 16 vCPUs (AMD EPYC, Intel Xeon).", "RPBE single point on a slab, with a search for lower electronic states, 2 runs (96 to 110 atoms): 67 to 125 s each on 16 vCPUs (AMD EPYC, Intel Xeon).", "rev-vdW-DF2 force constants of an adsorbate by finite differences in the DFT code, 3 runs (110 atoms): 464 to 992 s each on 16 vCPUs (AMD EPYC, Intel Xeon)."]}